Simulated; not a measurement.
{"series": "A molecule breaks one of a surface atom's bonds (the etchant: HF; the proton's relay: none; the atom's end groups: (CF₃); the atom's bonds to the solid: 3; the kind of bond: an end group's)", "what_changes": "the surface and its site", "about": "These values are gathered from the members' own records, and the series may have further members that aren't given here. A pair of members is compared in the methods that have both. The methods disagree on it if two put it in opposite orders, each by more than any stated margin, and it's otherwise too close to tell if one is within that margin. Signs are counted likewise. A percentage is null where the mean size is within the margin. Agreement between methods doesn't show that they're right.", "quantities": [{"quantity": "the barrier from the lowest earlier minimum on the surface to the saddle, in eV", "methods_and_checks": ["Plane-wave PAW DFT on slabs in VASP 6.6.1, with no zero-point terms. A learned potential proposed the structures, r²SCAN+rVV10 converged them, and any other method is a single point on those. Where 17 saddles from the same search were set against experiments, mostly for small molecules on silicon and metals, r²SCAN+rVV10's energy from the gas was off by 0.38 eV on average (70% of their mean size), and too low in 16. Against seven measured activation energies of eliminations from silanes, halodisilanes and germanes in the gas, r²SCAN+rVV10 with zero-point terms was off by 0.18 eV on average (8%), and missed our mark on the changes between like reactions (0.28 eV off, or about 100% of their mean size). On those molecules ωB97M-V (7%) and CCSD(T) (5%) met our marks. The highest step of one atom's removal didn't predict the measured activation energies of eight whole etches of Si and SiO₂, and missed our mark. Three of those, all by halogens or their atoms, had a stage for which no path to a stable product was found, and the other five were off by 0.8 eV on average (about 80%). These checks, and any counts of repeated searches, are from calculations in our DFT code, another code. The quickest 26 of 28 steps that were searched afresh in both codes had the same sort of outcome, though in one a search found only a part of the path. Their r²SCAN+rVV10 barriers and other energies differed by a mean 0.018 eV (under 2%), and by at most 0.05 eV but for two reaction energies (0.13 and 0.28 eV), whose searches probably found different products. The other 2 weren't compared. RPBE has no dispersion term, so can put a state that dispersion binds, as it does a large adsorbed molecule, far too high. The methods' agreement is therefore also counted without it. A value “on a cluster” is a hybrid's on the slab, corrected to the named method on a cluster that is cut from it, and so isn't independent of that hybrid's."], "members": [{"member": "α-cristobalite SiO₂(101) with 4.9 single silanols per nm²; site 1; (*O)₃Si(CF₃); bond to CF₃", "r²SCAN+rVV10": 2.38, "CCSD(T) on a cluster": 2.71, "HSE06-D3(BJ)": 2.58, "rev-vdW-DF2": 2.33, "RPBE": 2.45, "ωB97M-V on a cluster": 2.56}, {"member": "β-Si₃N₄(0001) with 6.0 NH₂ and 6.0 NH per nm²; site 1; (*N)₂(*NH)Si(CF₃); bond to CF₃", "note": "Its own record lists a doubt.", "r²SCAN+rVV10": 2.7, "CCSD(T) on a cluster": 2.92, "HSE06-D3(BJ)": 2.75, "rev-vdW-DF2": 2.48, "RPBE": 2.24, "ωB97M-V on a cluster": 2.74}], "agreement": {"margin": 0.03, "all methods but CCSD(T) on a cluster and RPBE and ωB97M-V on a cluster": {"on_each_member's_sign": {"agree": 2, "disagree": 0}, "on_each_pair's_order": {"agree": 1, "disagree": 0}}, "all methods": {"on_each_member's_sign": {"agree": 2, "disagree": 0}, "on_each_pair's_order": {"agree": 0, "disagree": 1}}, "HSE06-D3(BJ) against r²SCAN+rVV10": {"on_each_member's_sign": {"agree": 2, "disagree": 0}, "on_each_pair's_order": {"agree": 1, "disagree": 0}, "mean_difference": 0.125, "mean_absolute_difference_as_percent_of_the_mean_size": 4.9, "mean_absolute_difference_in_changes_between_members_as_percent_of_their_mean_size": 46.9}, "rev-vdW-DF2 against r²SCAN+rVV10": {"on_each_member's_sign": {"agree": 2, "disagree": 0}, "on_each_pair's_order": {"agree": 1, "disagree": 0}, "mean_difference": -0.135, "mean_absolute_difference_as_percent_of_the_mean_size": 5.3, "mean_absolute_difference_in_changes_between_members_as_percent_of_their_mean_size": 53.1}, "CCSD(T) on a cluster against r²SCAN+rVV10": {"on_each_member's_sign": {"agree": 2, "disagree": 0}, "on_each_pair's_order": {"agree": 1, "disagree": 0}, "mean_difference": 0.275, "mean_absolute_difference_as_percent_of_the_mean_size": 10.8, "mean_absolute_difference_in_changes_between_members_as_percent_of_their_mean_size": 34.4}, "RPBE against r²SCAN+rVV10": {"on_each_member's_sign": {"agree": 2, "disagree": 0}, "on_each_pair's_order": {"agree": 0, "disagree": 1}, "mean_difference": -0.195, "mean_absolute_difference_as_percent_of_the_mean_size": 10.4, "mean_absolute_difference_in_changes_between_members_as_percent_of_their_mean_size": 165.6}, "ωB97M-V on a cluster against r²SCAN+rVV10": {"on_each_member's_sign": {"agree": 2, "disagree": 0}, "on_each_pair's_order": {"agree": 1, "disagree": 0}, "mean_difference": 0.11, "mean_absolute_difference_as_percent_of_the_mean_size": 4.3, "mean_absolute_difference_in_changes_between_members_as_percent_of_their_mean_size": 43.8}}}, {"quantity": "the largest rise on the whole way from the reactants to the products, any desorption included, in eV", "methods_and_checks": ["Plane-wave PAW DFT on slabs in VASP 6.6.1, with no zero-point terms. A learned potential proposed the structures, r²SCAN+rVV10 converged them, and any other method is a single point on those. Where 17 saddles from the same search were set against experiments, mostly for small molecules on silicon and metals, r²SCAN+rVV10's energy from the gas was off by 0.38 eV on average (70% of their mean size), and too low in 16. Against seven measured activation energies of eliminations from silanes, halodisilanes and germanes in the gas, r²SCAN+rVV10 with zero-point terms was off by 0.18 eV on average (8%), and missed our mark on the changes between like reactions (0.28 eV off, or about 100% of their mean size). On those molecules ωB97M-V (7%) and CCSD(T) (5%) met our marks. The highest step of one atom's removal didn't predict the measured activation energies of eight whole etches of Si and SiO₂, and missed our mark. Three of those, all by halogens or their atoms, had a stage for which no path to a stable product was found, and the other five were off by 0.8 eV on average (about 80%). These checks, and any counts of repeated searches, are from calculations in our DFT code, another code. The quickest 26 of 28 steps that were searched afresh in both codes had the same sort of outcome, though in one a search found only a part of the path. Their r²SCAN+rVV10 barriers and other energies differed by a mean 0.018 eV (under 2%), and by at most 0.05 eV but for two reaction energies (0.13 and 0.28 eV), whose searches probably found different products. The other 2 weren't compared. RPBE has no dispersion term, so can put a state that dispersion binds, as it does a large adsorbed molecule, far too high. The methods' agreement is therefore also counted without it. A value “on a cluster” is a hybrid's on the slab, corrected to the named method on a cluster that is cut from it, and so isn't independent of that hybrid's."], "members": [{"member": "α-cristobalite SiO₂(101) with 4.9 single silanols per nm²; site 1; (*O)₃Si(CF₃); bond to CF₃", "r²SCAN+rVV10": 2.38, "CCSD(T) on a cluster": 2.71, "HSE06-D3(BJ)": 2.58, "rev-vdW-DF2": 2.33, "RPBE": 2.45, "ωB97M-V on a cluster": 2.56}, {"member": "β-Si₃N₄(0001) with 6.0 NH₂ and 6.0 NH per nm²; site 1; (*N)₂(*NH)Si(CF₃); bond to CF₃", "note": "Its own record lists a doubt.", "r²SCAN+rVV10": 2.7, "CCSD(T) on a cluster": 2.92, "HSE06-D3(BJ)": 2.75, "rev-vdW-DF2": 2.48, "RPBE": 2.24, "ωB97M-V on a cluster": 2.74}], "agreement": {"margin": 0.03, "all methods but CCSD(T) on a cluster and RPBE and ωB97M-V on a cluster": {"on_each_member's_sign": {"agree": 2, "disagree": 0}, "on_each_pair's_order": {"agree": 1, "disagree": 0}}, "all methods": {"on_each_member's_sign": {"agree": 2, "disagree": 0}, "on_each_pair's_order": {"agree": 0, "disagree": 1}}, "HSE06-D3(BJ) against r²SCAN+rVV10": {"on_each_member's_sign": {"agree": 2, "disagree": 0}, "on_each_pair's_order": {"agree": 1, "disagree": 0}, "mean_difference": 0.125, "mean_absolute_difference_as_percent_of_the_mean_size": 4.9, "mean_absolute_difference_in_changes_between_members_as_percent_of_their_mean_size": 46.9}, "rev-vdW-DF2 against r²SCAN+rVV10": {"on_each_member's_sign": {"agree": 2, "disagree": 0}, "on_each_pair's_order": {"agree": 1, "disagree": 0}, "mean_difference": -0.135, "mean_absolute_difference_as_percent_of_the_mean_size": 5.3, "mean_absolute_difference_in_changes_between_members_as_percent_of_their_mean_size": 53.1}, "CCSD(T) on a cluster against r²SCAN+rVV10": {"on_each_member's_sign": {"agree": 2, "disagree": 0}, "on_each_pair's_order": {"agree": 1, "disagree": 0}, "mean_difference": 0.275, "mean_absolute_difference_as_percent_of_the_mean_size": 10.8, "mean_absolute_difference_in_changes_between_members_as_percent_of_their_mean_size": 34.4}, "RPBE against r²SCAN+rVV10": {"on_each_member's_sign": {"agree": 2, "disagree": 0}, "on_each_pair's_order": {"agree": 0, "disagree": 1}, "mean_difference": -0.195, "mean_absolute_difference_as_percent_of_the_mean_size": 10.4, "mean_absolute_difference_in_changes_between_members_as_percent_of_their_mean_size": 165.6}, "ωB97M-V on a cluster against r²SCAN+rVV10": {"on_each_member's_sign": {"agree": 2, "disagree": 0}, "on_each_pair's_order": {"agree": 1, "disagree": 0}, "mean_difference": 0.11, "mean_absolute_difference_as_percent_of_the_mean_size": 4.3, "mean_absolute_difference_in_changes_between_members_as_percent_of_their_mean_size": 43.8}}}, {"quantity": "the saddle's energy from the gas, in eV", "methods_and_checks": ["Plane-wave PAW DFT on slabs in VASP 6.6.1, with no zero-point terms. A learned potential proposed the structures, r²SCAN+rVV10 converged them, and any other method is a single point on those. Where 17 saddles from the same search were set against experiments, mostly for small molecules on silicon and metals, r²SCAN+rVV10's energy from the gas was off by 0.38 eV on average (70% of their mean size), and too low in 16. Against seven measured activation energies of eliminations from silanes, halodisilanes and germanes in the gas, r²SCAN+rVV10 with zero-point terms was off by 0.18 eV on average (8%), and missed our mark on the changes between like reactions (0.28 eV off, or about 100% of their mean size). On those molecules ωB97M-V (7%) and CCSD(T) (5%) met our marks. The highest step of one atom's removal didn't predict the measured activation energies of eight whole etches of Si and SiO₂, and missed our mark. Three of those, all by halogens or their atoms, had a stage for which no path to a stable product was found, and the other five were off by 0.8 eV on average (about 80%). These checks, and any counts of repeated searches, are from calculations in our DFT code, another code. The quickest 26 of 28 steps that were searched afresh in both codes had the same sort of outcome, though in one a search found only a part of the path. Their r²SCAN+rVV10 barriers and other energies differed by a mean 0.018 eV (under 2%), and by at most 0.05 eV but for two reaction energies (0.13 and 0.28 eV), whose searches probably found different products. The other 2 weren't compared. RPBE has no dispersion term, so can put a state that dispersion binds, as it does a large adsorbed molecule, far too high. The methods' agreement is therefore also counted without it. A value “on a cluster” is a hybrid's on the slab, corrected to the named method on a cluster that is cut from it, and so isn't independent of that hybrid's."], "members": [{"member": "α-cristobalite SiO₂(101) with 4.9 single silanols per nm²; site 1; (*O)₃Si(CF₃); bond to CF₃", "r²SCAN+rVV10": 1.71, "CCSD(T) on a cluster": 2.05, "HSE06-D3(BJ)": 1.92, "rev-vdW-DF2": 1.72, "RPBE": 2.04, "ωB97M-V on a cluster": 1.89}, {"member": "β-Si₃N₄(0001) with 6.0 NH₂ and 6.0 NH per nm²; site 1; (*N)₂(*NH)Si(CF₃); bond to CF₃", "note": "Its own record lists a doubt.", "r²SCAN+rVV10": 1.93, "CCSD(T) on a cluster": 2.42, "HSE06-D3(BJ)": 2.11, "rev-vdW-DF2": 1.79, "RPBE": 1.91, "ωB97M-V on a cluster": 2.19}], "agreement": {"margin": 0.03, "all methods but CCSD(T) on a cluster and RPBE and ωB97M-V on a cluster": {"on_each_member's_sign": {"agree": 2, "disagree": 0}, "on_each_pair's_order": {"agree": 1, "disagree": 0}}, "all methods": {"on_each_member's_sign": {"agree": 2, "disagree": 0}, "on_each_pair's_order": {"agree": 0, "disagree": 1}}, "HSE06-D3(BJ) against r²SCAN+rVV10": {"on_each_member's_sign": {"agree": 2, "disagree": 0}, "on_each_pair's_order": {"agree": 1, "disagree": 0}, "mean_difference": 0.195, "mean_absolute_difference_as_percent_of_the_mean_size": 10.7, "mean_absolute_difference_in_changes_between_members_as_percent_of_their_mean_size": 13.6}, "rev-vdW-DF2 against r²SCAN+rVV10": {"on_each_member's_sign": {"agree": 2, "disagree": 0}, "on_each_pair's_order": {"agree": 1, "disagree": 0}, "mean_difference": -0.065, "mean_absolute_difference_as_percent_of_the_mean_size": 4.1, "mean_absolute_difference_in_changes_between_members_as_percent_of_their_mean_size": 68.2}, "CCSD(T) on a cluster against r²SCAN+rVV10": {"on_each_member's_sign": {"agree": 2, "disagree": 0}, "on_each_pair's_order": {"agree": 1, "disagree": 0}, "mean_difference": 0.415, "mean_absolute_difference_as_percent_of_the_mean_size": 22.8, "mean_absolute_difference_in_changes_between_members_as_percent_of_their_mean_size": 68.2}, "RPBE against r²SCAN+rVV10": {"on_each_member's_sign": {"agree": 2, "disagree": 0}, "on_each_pair's_order": {"agree": 0, "disagree": 1}, "mean_difference": 0.155, "mean_absolute_difference_as_percent_of_the_mean_size": 9.6, "mean_absolute_difference_in_changes_between_members_as_percent_of_their_mean_size": 159.1}, "ωB97M-V on a cluster against r²SCAN+rVV10": {"on_each_member's_sign": {"agree": 2, "disagree": 0}, "on_each_pair's_order": {"agree": 1, "disagree": 0}, "mean_difference": 0.22, "mean_absolute_difference_as_percent_of_the_mean_size": 12.1, "mean_absolute_difference_in_changes_between_members_as_percent_of_their_mean_size": 36.4}}}, {"quantity": "the adsorption energy, in eV", "methods_and_checks": ["Plane-wave PAW DFT on slabs in VASP 6.6.1, with no zero-point terms. A learned potential proposed the structures, r²SCAN+rVV10 converged them, and any other method is a single point on those. Where 17 saddles from the same search were set against experiments, mostly for small molecules on silicon and metals, r²SCAN+rVV10's energy from the gas was off by 0.38 eV on average (70% of their mean size), and too low in 16. Against seven measured activation energies of eliminations from silanes, halodisilanes and germanes in the gas, r²SCAN+rVV10 with zero-point terms was off by 0.18 eV on average (8%), and missed our mark on the changes between like reactions (0.28 eV off, or about 100% of their mean size). On those molecules ωB97M-V (7%) and CCSD(T) (5%) met our marks. The highest step of one atom's removal didn't predict the measured activation energies of eight whole etches of Si and SiO₂, and missed our mark. Three of those, all by halogens or their atoms, had a stage for which no path to a stable product was found, and the other five were off by 0.8 eV on average (about 80%). These checks, and any counts of repeated searches, are from calculations in our DFT code, another code. The quickest 26 of 28 steps that were searched afresh in both codes had the same sort of outcome, though in one a search found only a part of the path. Their r²SCAN+rVV10 barriers and other energies differed by a mean 0.018 eV (under 2%), and by at most 0.05 eV but for two reaction energies (0.13 and 0.28 eV), whose searches probably found different products. The other 2 weren't compared. RPBE has no dispersion term, so can put a state that dispersion binds, as it does a large adsorbed molecule, far too high. The methods' agreement is therefore also counted without it. A value “on a cluster” is a hybrid's on the slab, corrected to the named method on a cluster that is cut from it, and so isn't independent of that hybrid's."], "members": [{"member": "α-cristobalite SiO₂(101) with 4.9 single silanols per nm²; site 1; (*O)₃Si(CF₃); bond to CF₃", "r²SCAN+rVV10": -0.67, "CCSD(T) on a cluster": -0.66, "HSE06-D3(BJ)": -0.66, "rev-vdW-DF2": -0.6, "RPBE": -0.4, "ωB97M-V on a cluster": -0.67}, {"member": "β-Si₃N₄(0001) with 6.0 NH₂ and 6.0 NH per nm²; site 1; (*N)₂(*NH)Si(CF₃); bond to CF₃", "note": "Its own record lists a doubt.", "r²SCAN+rVV10": -0.77, "CCSD(T) on a cluster": -0.5, "HSE06-D3(BJ)": -0.64, "rev-vdW-DF2": -0.68, "RPBE": -0.32, "ωB97M-V on a cluster": -0.55}], "agreement": {"margin": 0.03, "all methods but CCSD(T) on a cluster and RPBE and ωB97M-V on a cluster": {"on_each_member's_sign": {"agree": 2, "disagree": 0}, "on_each_pair's_order": {"agree": 0, "disagree": 0, "too_close_to_tell": 1}}, "all methods": {"on_each_member's_sign": {"agree": 2, "disagree": 0}, "on_each_pair's_order": {"agree": 0, "disagree": 1}}, "HSE06-D3(BJ) against r²SCAN+rVV10": {"on_each_member's_sign": {"agree": 2, "disagree": 0}, "on_each_pair's_order": {"agree": 0, "disagree": 0, "too_close_to_tell": 1}, "mean_difference": 0.07, "mean_absolute_difference_as_percent_of_the_mean_size": 9.7, "mean_absolute_difference_in_changes_between_members_as_percent_of_their_mean_size": 120.0}, "rev-vdW-DF2 against r²SCAN+rVV10": {"on_each_member's_sign": {"agree": 2, "disagree": 0}, "on_each_pair's_order": {"agree": 1, "disagree": 0}, "mean_difference": 0.08, "mean_absolute_difference_as_percent_of_the_mean_size": 11.1, "mean_absolute_difference_in_changes_between_members_as_percent_of_their_mean_size": 20.0}, "CCSD(T) on a cluster against r²SCAN+rVV10": {"on_each_member's_sign": {"agree": 2, "disagree": 0}, "on_each_pair's_order": {"agree": 0, "disagree": 1}, "mean_difference": 0.14, "mean_absolute_difference_as_percent_of_the_mean_size": 19.4, "mean_absolute_difference_in_changes_between_members_as_percent_of_their_mean_size": 260.0}, "RPBE against r²SCAN+rVV10": {"on_each_member's_sign": {"agree": 2, "disagree": 0}, "on_each_pair's_order": {"agree": 0, "disagree": 1}, "mean_difference": 0.36, "mean_absolute_difference_as_percent_of_the_mean_size": 50.0, "mean_absolute_difference_in_changes_between_members_as_percent_of_their_mean_size": 180.0}, "ωB97M-V on a cluster against r²SCAN+rVV10": {"on_each_member's_sign": {"agree": 2, "disagree": 0}, "on_each_pair's_order": {"agree": 0, "disagree": 1}, "mean_difference": 0.11, "mean_absolute_difference_as_percent_of_the_mean_size": 15.3, "mean_absolute_difference_in_changes_between_members_as_percent_of_their_mean_size": 220.0}}}, {"quantity": "the reaction energy, in eV", "methods_and_checks": ["Plane-wave PAW DFT on slabs in VASP 6.6.1, with no zero-point terms. A learned potential proposed the structures, r²SCAN+rVV10 converged them, and any other method is a single point on those. Where 17 saddles from the same search were set against experiments, mostly for small molecules on silicon and metals, r²SCAN+rVV10's energy from the gas was off by 0.38 eV on average (70% of their mean size), and too low in 16. Against seven measured activation energies of eliminations from silanes, halodisilanes and germanes in the gas, r²SCAN+rVV10 with zero-point terms was off by 0.18 eV on average (8%), and missed our mark on the changes between like reactions (0.28 eV off, or about 100% of their mean size). On those molecules ωB97M-V (7%) and CCSD(T) (5%) met our marks. The highest step of one atom's removal didn't predict the measured activation energies of eight whole etches of Si and SiO₂, and missed our mark. Three of those, all by halogens or their atoms, had a stage for which no path to a stable product was found, and the other five were off by 0.8 eV on average (about 80%). These checks, and any counts of repeated searches, are from calculations in our DFT code, another code. The quickest 26 of 28 steps that were searched afresh in both codes had the same sort of outcome, though in one a search found only a part of the path. Their r²SCAN+rVV10 barriers and other energies differed by a mean 0.018 eV (under 2%), and by at most 0.05 eV but for two reaction energies (0.13 and 0.28 eV), whose searches probably found different products. The other 2 weren't compared. RPBE has no dispersion term, so can put a state that dispersion binds, as it does a large adsorbed molecule, far too high. The methods' agreement is therefore also counted without it. A value “on a cluster” is a hybrid's on the slab, corrected to the named method on a cluster that is cut from it, and so isn't independent of that hybrid's."], "members": [{"member": "α-cristobalite SiO₂(101) with 4.9 single silanols per nm²; site 1; (*O)₃Si(CF₃); bond to CF₃", "r²SCAN+rVV10": -1.82, "CCSD(T) on a cluster": -1.9, "HSE06-D3(BJ)": -1.8, "rev-vdW-DF2": -1.69, "RPBE": -1.96, "ωB97M-V on a cluster": -1.82}, {"member": "β-Si₃N₄(0001) with 6.0 NH₂ and 6.0 NH per nm²; site 1; (*N)₂(*NH)Si(CF₃); bond to CF₃", "note": "Its own record lists a doubt.", "r²SCAN+rVV10": -1.75, "CCSD(T) on a cluster": -1.86, "HSE06-D3(BJ)": -1.77, "rev-vdW-DF2": -1.65, "RPBE": -2.05, "ωB97M-V on a cluster": -1.78}], "agreement": {"margin": 0.03, "all methods but CCSD(T) on a cluster and RPBE and ωB97M-V on a cluster": {"on_each_member's_sign": {"agree": 2, "disagree": 0}, "on_each_pair's_order": {"agree": 0, "disagree": 0, "too_close_to_tell": 1}}, "all methods": {"on_each_member's_sign": {"agree": 2, "disagree": 0}, "on_each_pair's_order": {"agree": 0, "disagree": 1}}, "HSE06-D3(BJ) against r²SCAN+rVV10": {"on_each_member's_sign": {"agree": 2, "disagree": 0}, "on_each_pair's_order": {"agree": 0, "disagree": 0, "too_close_to_tell": 1}, "mean_difference": 0.0, "mean_absolute_difference_as_percent_of_the_mean_size": 1.1, "mean_absolute_difference_in_changes_between_members_as_percent_of_their_mean_size": 57.1}, "rev-vdW-DF2 against r²SCAN+rVV10": {"on_each_member's_sign": {"agree": 2, "disagree": 0}, "on_each_pair's_order": {"agree": 1, "disagree": 0}, "mean_difference": 0.115, "mean_absolute_difference_as_percent_of_the_mean_size": 6.4, "mean_absolute_difference_in_changes_between_members_as_percent_of_their_mean_size": 42.9}, "CCSD(T) on a cluster against r²SCAN+rVV10": {"on_each_member's_sign": {"agree": 2, "disagree": 0}, "on_each_pair's_order": {"agree": 1, "disagree": 0}, "mean_difference": -0.095, "mean_absolute_difference_as_percent_of_the_mean_size": 5.3, "mean_absolute_difference_in_changes_between_members_as_percent_of_their_mean_size": 42.9}, "RPBE against r²SCAN+rVV10": {"on_each_member's_sign": {"agree": 2, "disagree": 0}, "on_each_pair's_order": {"agree": 0, "disagree": 1}, "mean_difference": -0.22, "mean_absolute_difference_as_percent_of_the_mean_size": 12.3, "mean_absolute_difference_in_changes_between_members_as_percent_of_their_mean_size": 228.6}, "ωB97M-V on a cluster against r²SCAN+rVV10": {"on_each_member's_sign": {"agree": 2, "disagree": 0}, "on_each_pair's_order": {"agree": 1, "disagree": 0}, "mean_difference": -0.015, "mean_absolute_difference_as_percent_of_the_mean_size": 0.8, "mean_absolute_difference_in_changes_between_members_as_percent_of_their_mean_size": 42.9}}}]}